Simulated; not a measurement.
{"material": "amorphous Al₀.₆Ta₀.₄O₁.₉ on Si", "family": "amorphous insulators on silicon, germanium and other cubic channels", "design": {"channel": "Si", "host": "Al", "guest": "Ta", "share": 0.4, "nitrogen": 0}, "what": "one cell of amorphous Al₀.₆Ta₀.₄O₁.₉", "formula": "Al23Ta15O72", "method": "Quenched from the melt with the learned potential PET-MAD, which also gave the vibrations, and relaxed with its cell in r²SCAN (our DFT code). The gap with vibrations is from one snapshot, so its difference from the gap at rest is noisy. A gap is at Γ. It passes over one filled level for every 20 anions, and up to as many empty ones that are spread over fewer than ten atoms. The optical permittivity is from r²SCAN in VASP.", "check_against_measurements": {"summary": "This method failed its check, against internal photoemission from one group on 12 channels and photoemission from seven groups on silicon. Between channels, a change in the insulator's conduction edge over the channel's valence edge was 0.68 eV off (root mean square), where 0.5 was allowed and predicting no change gives 0.70. A change of insulator was 0.69 eV off for electrons, against 0.64, and 0.87 for holes, against 0.92. Without silica, both were about twice as far off as predicting no change. Against internal photoemission, the conduction edges of insulators other than silica lay 0.5 eV too low on silicon, on average, and 0.5 eV too high on germanium. Barriers for holes were 0.7 eV too high on average, and Al₂O₃'s and HfO₂'s on silicon 0.9 to 2.3 eV too high. Nine of the alloy channels weren't compared, SiGe among them. The channel's gap, which the barrier for electrons subtracts, is unchecked, as are the density, the permittivity and the bonds.", "properties": {}}, "caveats": ["By our own rule, a cell is partly crystallised if its cations' strongest Bragg peak is over half a perfect crystal's. Glassy ones have 0.15 to 0.4 of it, and some lie between.", "The hybrid's gaps of these glasses can miss those of real films by about 2 eV either way. Silica's is 9.9 eV against a measured 8.9 (Afanas'ev and Stesmans, 2000)."], "quench_ps": 13.8, "partly_crystallised": false, "density_g_cm3": 5.132, "optical_permittivity_zz": 3.218, "gap_ev": {"r2scan": 4.241, "hse06": 5.399, "dielectric_dependent_pbe0": 6.757, "dielectric_dependent_pbe0_with_vibrations": 6.379}, "cations": {"Al": {"anions_around": 4.478, "median_bond_angstrom": 1.797}, "Ta": {"anions_around": 5.8, "median_bond_angstrom": 1.962}}, "largest_force_left_ev_angstrom": 0.028, "structure_from_learned_potential": {"lattice_angstrom": [[11.415, 0.0, 0.0], [0.0, 11.415, 0.0], [0.0, 0.0, 11.415]], "sites_fractional": [["Al", 0.9569, 0.257, 0.1943], ["O", 0.8655, 0.1969, 0.3063], ["O", 0.278, 0.6821, 0.1108], ["Ta", 0.5677, 0.3547, 0.5061], ["O", 0.7069, 0.4559, 0.5163], ["Ta", 0.6013, 0.9348, 0.4306], ["O", 0.3424, 0.632, 0.6862], ["O", 0.5669, 0.3162, 0.104], ["O", 0.9482, 0.8617, 0.0381], ["O", 0.4468, 0.2093, 0.2405], ["O", 0.9823, 0.8011, 0.4539], ["O", 0.5225, 0.5573, 0.8434], ["O", 0.1146, 0.8028, 0.1729], ["Ta", 0.1942, 0.3891, 0.8766], ["O", 0.1409, 0.4523, 0.7392], ["Al", 0.745, 0.0201, 0.9201], ["O", 0.097, 0.2499, 0.9205], ["Ta", 0.3515, 0.9982, 0.7702], ["O", 0.3489, 0.3681, 0.8448], ["O", 0.071, 0.9853, 0.325], ["Ta", 0.9218, 0.9371, 0.3933], ["O", 0.8761, 0.2926, 0.0662], ["O", 0.7162, 0.0318, 0.7571], ["Ta", 0.7032, 0.2817, 0.9838], ["O", 0.1486, 0.5893, 0.3049], ["Al", 0.491, 0.4107, 0.8017], ["O", 0.7728, 0.8462, 0.3728], ["Al", 0.9391, 0.2217, 0.9429], ["O", 0.6193, 0.6801, 0.0055], ["Ta", 0.4631, 0.7155, 0.761], ["O", 0.4269, 0.2535, 0.4884], ["O", 0.2901, 0.2734, 0.0647], ["O", 0.6515, 0.0375, 0.3022], ["Al", 0.2721, 0.5079, 0.3616], ["Al", 0.956, 0.6987, 0.5715], ["O", 0.8869, 0.5439, 0.3308], ["Al", 0.802, 0.7936, 0.0268], ["Al", 0.6213, 0.165, 0.7531], ["O", 0.4801, 0.0228, 0.4807], ["O", 0.636, 0.6134, 0.3157], ["O", 0.427, 0.4955, 0.0898], ["O", 0.3154, 0.3778, 0.2889], ["Al", 0.8682, 0.4845, 0.4824], ["O", 0.6512, 0.2746, 0.3669], ["O", 0.6747, 0.9043, 0.5725], ["Ta", 0.7963, 0.2096, 0.4527], ["Al", 0.9715, 0.9435, 0.8995], ["O", 0.2762, 0.0637, 0.6432], ["O", 0.8189, 0.2697, 0.8603], ["O", 0.9975, 0.5433, 0.5472], ["Al", 0.6866, 0.589, 0.6], ["Al", 0.349, 0.2396, 0.3526], ["O", 0.6684, 0.2237, 0.5888], ["Al", 0.4114, 0.3466, 0.1426], ["O", 0.5276, 0.7996, 0.4017], ["O", 0.2594, 0.5079, 0.5192], ["Al", 0.4966, 0.6818, 0.3133], ["O", 0.0469, 0.143, 0.1293], ["O", 0.4808, 0.4773, 0.4404], ["O", 0.8864, 0.9716, 0.2238], ["O", 0.1064, 0.9917, 0.9851], ["Ta", 0.4595, 0.6497, 0.0457], ["Al", 0.2323, 0.9952, 0.3251], ["O", 0.7169, 0.9301, 0.0554], ["O", 0.2582, 0.8671, 0.774], ["O", 0.0373, 0.3703, 0.248], ["O", 0.8897, 0.3289, 0.4981], ["O", 0.3095, 0.079, 0.9135], ["Ta", 0.2079, 0.1335, 0.0366], ["Al", 0.0215, 0.5177, 0.2483], ["O", 0.8135, 0.881, 0.8754], ["O", 0.0047, 0.592, 0.1145], ["O", 0.4737, 0.8818, 0.7342], ["O", 0.3964, 0.7316, 0.912], ["O", 0.4773, 0.1192, 0.7043], ["Al", 0.3936, 0.1194, 0.5601], ["O", 0.026, 0.9213, 0.7634], ["Al", 0.7424, 0.0184, 0.1767], ["Al", 0.4119, 0.5425, 0.5731], ["O", 0.7469, 0.5446, 0.7316], ["Al", 0.1408, 0.5504, 0.6165], ["O", 0.6366, 0.1306, 0.9226], ["Al", 0.1202, 0.805, 0.7602], ["O", 0.4863, 0.7415, 0.1743], ["O", 0.7114, 0.1608, 0.1295], ["O", 0.8611, 0.0542, 0.4931], ["O", 0.2742, 0.118, 0.4038], ["Ta", 0.74, 0.8638, 0.7196], ["O", 0.1014, 0.73, 0.8964], ["O", 0.8351, 0.6676, 0.9394], ["Ta", 0.0454, 0.9537, 0.1412], ["O", 0.8658, 0.7835, 0.6651], ["O", 0.7106, 0.4502, 0.9764], ["O", 0.098, 0.6991, 0.6495], ["O", 0.1795, 0.5122, 0.9774], ["Ta", 0.7077, 0.5853, 0.8877], ["O", 0.8943, 0.0736, 0.9404], ["O", 0.4857, 0.4164, 0.6474], ["Al", 0.2406, 0.7267, 0.2651], ["O", 0.2762, 0.8542, 0.3381], ["O", 0.3555, 0.6338, 0.3347], ["Al", 0.5998, 0.2142, 0.2244], ["O", 0.8031, 0.7278, 0.1718], ["O", 0.643, 0.7438, 0.7805], ["O", 0.2332, 0.0331, 0.1674], ["Ta", 0.1268, 0.6658, 0.0397], ["O", 0.5977, 0.3085, 0.8292], ["O", 0.8049, 0.6438, 0.507], ["Ta", 0.7795, 0.6797, 0.3206], ["O", 0.5407, 0.6403, 0.6043]]}, "structure_after_r2scan": {"lattice_angstrom": [[11.01, -0.026, 0.259], [-0.026, 11.362, 0.021], [0.259, 0.021, 11.612]], "sites_fractional": [["Al", 0.9548, 0.2549, 0.1761], ["O", 0.8719, 0.2036, 0.3019], ["O", 0.2739, 0.6758, 0.1082], ["Ta", 0.5638, 0.3514, 0.5212], ["O", 0.6932, 0.4666, 0.5254], ["Ta", 0.5986, 0.9187, 0.4304], ["O", 0.3241, 0.6084, 0.7118], ["O", 0.5724, 0.3286, 0.1145], ["O", 0.9434, 0.8541, 0.0297], ["O", 0.4447, 0.2199, 0.248], ["O", 0.9959, 0.8185, 0.4624], ["O", 0.5181, 0.5564, 0.8597], ["O", 0.1126, 0.8053, 0.1714], ["Ta", 0.1756, 0.395, 0.8709], ["O", 0.1158, 0.4503, 0.7375], ["Al", 0.7451, 0.0107, 0.9277], ["O", 0.0951, 0.2455, 0.911], ["Ta", 0.3961, 0.0161, 0.7702], ["O", 0.3355, 0.3658, 0.8462], ["O", 0.0749, 0.987, 0.3076], ["Ta", 0.925, 0.9433, 0.3939], ["O", 0.8751, 0.2746, 0.0432], ["O", 0.7364, 0.0402, 0.7621], ["Ta", 0.698, 0.2825, 0.9964], ["O", 0.1366, 0.5912, 0.3075], ["Al", 0.4847, 0.4117, 0.8135], ["O", 0.7803, 0.8517, 0.3771], ["Al", 0.9343, 0.2087, 0.9124], ["O", 0.632, 0.6913, 0.995], ["Ta", 0.4455, 0.7197, 0.7602], ["O", 0.4238, 0.2326, 0.4915], ["O", 0.2943, 0.2736, 0.0692], ["O", 0.6421, 0.0321, 0.3149], ["Al", 0.2578, 0.511, 0.3707], ["Al", 0.9516, 0.7178, 0.5765], ["O", 0.8779, 0.5538, 0.3371], ["Al", 0.7796, 0.7825, 0.0251], ["Al", 0.6676, 0.1874, 0.7684], ["O", 0.4494, 0.9761, 0.4784], ["O", 0.6298, 0.5737, 0.2937], ["O", 0.425, 0.4963, 0.0937], ["O", 0.2978, 0.3794, 0.2976], ["Al", 0.8567, 0.5015, 0.4896], ["O", 0.6536, 0.2778, 0.3766], ["O", 0.6687, 0.9291, 0.5688], ["Ta", 0.8079, 0.2203, 0.4521], ["Al", 0.9991, 0.9336, 0.8976], ["O", 0.2947, 0.0674, 0.656], ["O", 0.8108, 0.2549, 0.8356], ["O", 0.9849, 0.5602, 0.5551], ["Al", 0.6741, 0.6064, 0.6191], ["Al", 0.343, 0.2478, 0.3612], ["O", 0.6827, 0.2339, 0.5946], ["Al", 0.4039, 0.3516, 0.1509], ["O", 0.5771, 0.7612, 0.3863], ["O", 0.2446, 0.5115, 0.5251], ["Al", 0.4986, 0.661, 0.3004], ["O", 0.0543, 0.1383, 0.1261], ["O", 0.4633, 0.4616, 0.4536], ["O", 0.8811, 0.975, 0.2223], ["O", 0.1194, 0.9848, 0.9877], ["Ta", 0.4621, 0.6476, 0.0392], ["Al", 0.2379, 0.9908, 0.306], ["O", 0.7105, 0.9321, 0.0657], ["O", 0.3148, 0.8413, 0.7338], ["O", 0.0259, 0.3793, 0.2156], ["O", 0.8974, 0.3472, 0.4875], ["O", 0.3269, 0.0731, 0.9125], ["Ta", 0.2199, 0.1313, 0.0356], ["Al", 0.0094, 0.5246, 0.2426], ["O", 0.7719, 0.8637, 0.8796], ["O", 0.9936, 0.6064, 0.1163], ["O", 0.5228, 0.892, 0.7624], ["O", 0.3958, 0.7375, 0.9176], ["O", 0.5136, 0.1253, 0.7383], ["Al", 0.3567, 0.0919, 0.5208], ["O", 0.0622, 0.9284, 0.7625], ["Al", 0.7321, 0.0174, 0.1843], ["Al", 0.3957, 0.5332, 0.5866], ["O", 0.7548, 0.5309, 0.7269], ["Al", 0.126, 0.5571, 0.6254], ["O", 0.646, 0.1311, 0.9394], ["Al", 0.1552, 0.808, 0.7503], ["O", 0.49, 0.7337, 0.1691], ["O", 0.7084, 0.164, 0.1456], ["O", 0.8781, 0.0681, 0.4923], ["O", 0.2651, 0.1125, 0.3978], ["Ta", 0.7179, 0.8768, 0.7227], ["O", 0.1235, 0.7481, 0.892], ["O", 0.8483, 0.6624, 0.9306], ["Ta", 0.0369, 0.9504, 0.1357], ["O", 0.8581, 0.809, 0.6641], ["O", 0.7281, 0.4497, 0.9744], ["O", 0.098, 0.7085, 0.6513], ["O", 0.1636, 0.5189, 0.9713], ["Ta", 0.7187, 0.5806, 0.8792], ["O", 0.9035, 0.0577, 0.9298], ["O", 0.4791, 0.4108, 0.6612], ["Al", 0.2369, 0.7229, 0.2601], ["O", 0.2841, 0.8513, 0.325], ["O", 0.3504, 0.6301, 0.3329], ["Al", 0.6021, 0.2312, 0.2379], ["O", 0.7854, 0.7303, 0.1781], ["O", 0.6409, 0.7166, 0.7464], ["O", 0.2603, 0.0383, 0.1597], ["Ta", 0.1218, 0.6756, 0.0347], ["O", 0.5947, 0.3143, 0.8507], ["O", 0.7894, 0.6589, 0.5117], ["Ta", 0.7542, 0.6778, 0.3238], ["O", 0.5158, 0.6404, 0.6023]]}, "run_times": ["r²SCAN and HSE06 on the channel's crystal in our DFT code (8 atoms): 26 s on 16 vCPUs (Intel Xeon).", "melt, quench and vibrations of the glass with PET-MAD, 6 runs (110 atoms): 2,132 to 2,252 s each on 4 vCPUs (AMD EPYC).", "r²SCAN relaxation of the glass in our DFT code, 6 runs (110 atoms): 205 to 323 s each on 16 vCPUs (AMD EPYC, Intel Xeon).", "levels of the glass in our DFT code, once with HSE06 and twice with dielectric-dependent PBE0, 6 runs (110 atoms): 183 to 778 s each on 16 vCPUs (AMD EPYC, Intel Xeon).", "melt and quench of the insulator on the channel with PET-MAD, 10 runs (220 atoms): 683 to 1,716 s each on 16 vCPUs (AMD EPYC, Intel Xeon).", "r²SCAN relaxation of the stack in our DFT code, 10 runs (220 atoms): 88 to 521 s each on 16 vCPUs (AMD EPYC, Intel Xeon)."]}